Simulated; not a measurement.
{"subject": "Segregation of Sn to the coincidence interface of Ru(0001) with O-terminated α-quartz SiO2(0001)", "series": ["Guests at the coincidence interface of Ru(0001) with O-terminated α-quartz SiO2(0001), in which the guest changes", "Sn at the interfaces of Ru (hcp), in which the other material or the faces that meet changes"], "method": "Plane-wave PAW r²SCAN, at a cutoff of 540 eV, with no spin–orbit coupling, zero-point energy or entropy. The periodic cell has 159 sites and one guest for every 0.82 nm² of the interface, 9.8 Å from its images. Its size is fixed, and its second interface, whose atoms are held, is 14.3 Å away across the Ru. The learned potential PET-MAD proposed forms at the interface from 41 starts. r²SCAN relaxed 7 of those forms, mostly the likeliest to be lowest. The perfect crystal, in a cell of 96 sites, was searched likewise. The starts had the guest both on sites and in holes, and an atom that it replaces goes to the perfect crystal. A guest beside a vacancy wasn't tried, and a large one may lie lower there. Nor was it tried on the sites of the SiO2 or inside that, where it may lie lower. Relaxations ran to 0.015 eV/Å, looser than the program's default, on 6 k-points with a Gaussian smearing of 0.25 eV. Each energy is a single point on 31 k-points, at a smearing of 0.15 eV, with a search for lower electronic states, extrapolated to no smearing. In those the program solves a few k-points and interpolates to the rest, which isn't its default, and the search's trials take a coarser mesh. The other cells' meshes are about as dense. The other methods are such single points on r²SCAN's lowest structures, scaled to their own volume of Ru: PBEsol (510 eV, lengths × 0.9954) and RPBE (510 eV, lengths × 1.0116). Neighbours are an element's atoms up to 1.25 times as far as its nearest. A segregation energy is a form's energy less that of the guest's lowest form in the perfect crystal, so a negative one means that the interface binds it. Whether the guest would dissolve or precipitate isn't tested.", "known_errors": "In our tests on 6 cases at interfaces, twice the area moved the lowest segregation energy by 0.04 eV on average (8% of the mean size, and at most 0.11 eV), and the change in the work of separation by 0.07 eV on average (8% of the mean size, and at most 0.18 eV). Harder searches on other potentials found a form over 0.05 eV lower, in the bulk or at the interface, in none of 20 random cases, and on the faces in 4 of 20. None of those tests had a compound wire or SiO2. ", "lab_check": "Too few measurements could be compared to pass or fail our segregation energies at interfaces. Against the only one, a loosely measured enthalpy at Al's interface with Al₂O₃, r²SCAN bound the guest too weakly, by 57% of the measured size.", "clean_interface": {"method": "r²SCAN", "surface_cells_of_wire_and_partner": [13, 4], "angle_between_their_shortest_lattice_vectors_deg": 13.9, "wire_strain_percent": 0, "partner_principal_strains_percent": [-0.9, -0.9], "wire_thickness_A": 14.3, "partner_thickness_A": 11.2, "wire_atoms_in_a_full_layer": 13, "wire_atoms_added_at_the_interface": 0, "wires_outer_layers": [{"atoms": 13, "spacing_from_the_partners_first_layer_A": 1.63}], "pairs_across_the_interface": {"Ru-O": {"shortest_A": 1.97, "within_2.54_A": {"pairs_per_nm2": 19.4, "mean_A": 2.16}}, "Ru-Si": {"shortest_A": 2.73, "within_3.08_A": {"pairs_per_nm2": 4.9, "mean_A": 2.97}}}, "work_of_parting_one_layer_within_the_wire_J_m2": 5.56, "bonds_that_the_partners_bare_face_formed_A": {"O-O": [1.61, 1.61, 1.61, 1.61]}, "found_by": "learned potentials' searches over translations and the number of the wire's atoms, with the lowest forms relaxed in r²SCAN. The orientation and termination were chosen, and the interface was kept sharp."}, "in_the_perfect_crystal": [{"form": "in place of Ru", "r²SCAN": {"site_without_the_guest": {"neighbours": "12 Ru at a mean 2.67 Å", "Voronoi_volume_A3": 13.5}, "guest_to_neighbours_A": {"Ru": [2.72, 2.72, 2.72, 2.72, 2.72, 2.72, 2.76, 2.76, 2.76, 2.76, 2.76, 2.77]}, "guest_Voronoi_volume_A3": 14.5, "largest_move_of_the_host_A": 0.08, "guest_Bader_charge_e": 0.65}}], "at_the_interface": [{"form": "in place of Ru, 0.9 Å from the plane (the roomiest site)", "such_places_per_nm2": 1.21, "r²SCAN": {"site_without_the_guest": {"neighbours": "9 Ru at a mean 2.65 Å and 3 O at a mean 2.99 Å", "Voronoi_volume_A3": 15.0}, "guest_to_neighbours_A": {"Ru": [2.71, 2.73, 2.74, 2.74, 2.77, 2.79, 2.8, 2.84, 2.85], "O": [2.78, 3.04, 3.14, 3.22, 3.42], "Si": [3.52, 3.8, 4.37]}, "guest_Voronoi_volume_A3": 16.3, "largest_move_of_the_host_A": 0.17, "guest_Bader_charge_e": 0.72, "segregation_energy_eV": -1.38}}, {"form": "in place of Ru, 0.8 Å from the plane", "such_places_per_nm2": 1.21, "r²SCAN": {"site_without_the_guest": {"neighbours": "2 O at a mean 2.36 Å and 9 Ru at a mean 2.67 Å", "Voronoi_volume_A3": 13.7}, "guest_off_that_site_A": 0.53, "guest_to_neighbours_A": {"O": [2.18, 2.2], "Ru": [2.75, 2.76, 2.79, 2.79, 2.8, 2.87, 3.04, 3.06, 3.08]}, "guest_Voronoi_volume_A3": 15.4, "largest_move_of_the_host_A": 0.32, "guest_Bader_charge_e": 1.13, "segregation_energy_eV": -1.35}}, {"form": "in place of Ru, 0.8 Å from the plane", "such_places_per_nm2": 1.21, "r²SCAN": {"site_without_the_guest": {"neighbours": "1 O at a mean 2.13 Å and 9 Ru at a mean 2.66 Å", "Voronoi_volume_A3": 13.9}, "guest_off_that_site_A": 0.45, "guest_to_neighbours_A": {"O": [2.12], "Ru": [2.7, 2.76, 2.77, 2.81, 2.85, 2.88, 2.95, 2.97, 3.0]}, "guest_Voronoi_volume_A3": 17.0, "largest_move_of_the_host_A": 0.98, "guest_Bader_charge_e": 0.9, "segregation_energy_eV": -1.33}}, {"form": "in place of Ru, 0.8 Å from the plane", "such_places_per_nm2": 1.21, "r²SCAN": {"site_without_the_guest": {"neighbours": "1 O at a mean 2.35 Å and 9 Ru at a mean 2.66 Å", "Voronoi_volume_A3": 14.6}, "guest_to_neighbours_A": {"Ru": [2.72, 2.74, 2.74, 2.76, 2.76, 2.77, 2.8, 2.83, 2.86], "O": [2.84, 3.05, 3.15, 3.27, 3.34], "Si": [3.55, 3.65, 4.31]}, "guest_Voronoi_volume_A3": 16.5, "largest_move_of_the_host_A": 0.53, "guest_Bader_charge_e": 0.7, "segregation_energy_eV": -1.27}}, {"form": "in place of Ru, 0.7 Å from the plane", "such_places_per_nm2": 1.21, "r²SCAN": {"site_without_the_guest": {"neighbours": "2 O at a mean 2.13 Å and 9 Ru at a mean 2.72 Å", "Voronoi_volume_A3": 12.9}, "guest_off_that_site_A": 0.42, "guest_to_neighbours_A": {"O": [2.05, 2.18], "Ru": [2.75, 2.77, 2.83, 2.84, 2.91, 2.94, 3.02, 3.03, 3.04]}, "guest_Voronoi_volume_A3": 14.8, "largest_move_of_the_host_A": 0.99, "guest_Bader_charge_e": 1.2, "segregation_energy_eV": -1.23}}, {"form": "in place of Ru, 0.8 Å from the plane (the tightest site)", "such_places_per_nm2": 1.21, "r²SCAN": {"site_without_the_guest": {"neighbours": "1 O at a mean 1.97 Å and 9 Ru at a mean 2.64 Å", "Voronoi_volume_A3": 12.4}, "guest_off_that_site_A": 0.5, "guest_to_neighbours_A": {"O": [2.01], "Ru": [2.69, 2.72, 2.76, 2.76, 2.8, 2.82, 2.98, 3.01, 3.03]}, "guest_Voronoi_volume_A3": 14.6, "largest_move_of_the_host_A": 0.53, "guest_Bader_charge_e": 1.08, "segregation_energy_eV": -1.19}}], "lowest_form": {"segregation_energy_eV": {"r²SCAN": -1.38, "PBEsol": -1.52, "RPBE": -1.3}, "agreement": "The methods agree on the sign. In r²SCAN, PBEsol and RPBE the interface binds the guest. They span 0.22 eV, or 14% of the largest."}, "cohesion": {"method": "The cell is parted between its two materials by 13 Å of vacuum, with a dipole correction, and relaxed. The change in the work of separation is the guest's energy on the faces less that in its lowest form at the interface (Rice and Wang's measure), so a positive one strengthens it and a negative one embrittles it. This is ideal brittle parting, with no plasticity, and it matters only as far as the guest gathers there. r²SCAN relaxed 2 of the potential's forms on the faces. The two materials stay joined at the cell's second interface.", "lab_check": "This sort missed its lab check, of the sign of a guest's effect on adhesion. With the guest in the lowest form that counted on either face, r²SCAN (in some cases r²SCAN+rVV10) had the right sign in 12 of 13 cases where it lowers a measured adhesion, and in 6 of 11 where it raises one (3 of 11 before we found values on oxides' faces unsound, and stopped counting them). With the guest kept on the wire's face those were 9 of 13 and 9 of 11. Most of the measurements are loose, and a bare face can be far more reactive than a real one.", "doubts": ["The bare oxygen-rich face is far more reactive than a real one, and the lowest way of pairing its oxygens wasn't searched for.", "Some of these results are doubtful; see the notes after them."], "with_the_guest_on_the_face_of_the_wire": {"form": "in place of Ru, 0.5 Å beyond the outermost plane of the face of Ru", "r²SCAN": {"site_without_the_guest": {"neighbours": "9 Ru at a mean 2.66 Å"}, "guest_off_that_site_A": 0.48, "guest_to_neighbours_A": {"Ru": [2.81, 2.81, 2.81, 2.81, 2.81, 2.81, 2.99, 2.99, 2.99]}, "largest_move_of_the_host_A": 0.07, "guest_Bader_charge_e": 0.33, "change_in_work_function_eV": -0.05, "segregation_energy_eV": -2.46}, "change_in_work_of_separation_eV_per_guest": {"r²SCAN": -1.09, "PBEsol": -1.01, "RPBE": -1.0}, "at_this_coverage": {"r²SCAN": {"J_m2": -0.21, "percent_of_the_clean_work": -4.9}}, "agreement": "The methods agree on the sign. In r²SCAN, PBEsol and RPBE it lowers the work of this parting, which may not be the easiest. They span 0.09 eV, or 8% of the largest."}, "with_the_guest_on_the_face_of_the_other_material": "No value is given. That parting may be the easier one.", "notes_on_the_results": {"doubts": ["So its faces are metastable, and the value of a guest that disturbs them is unsure by up to about 3.3 eV."]}}, "structure": {"about": "The lowest form at the interface, relaxed in r²SCAN, in Å, from the guest outwards. The interface is normal to z.", "cell": [[9.465, 2.342, 0.0], [-6.761, 7.026, 0.0], [0.334, -0.033, 25.426]], "atoms": "Sn 0.00 0.00 0.00; Ru -2.70 0.10 -0.20; Ru -1.40 -2.32 -0.28; Ru 2.73 0.22 -0.14; Ru 1.36 -2.38 -0.03; Ru 0.05 -1.50 -2.32; O -0.17 2.32 1.53; Ru -1.31 2.44 -0.27; Ru 1.30 2.48 -0.15; Ru -1.36 0.88 -2.34; Ru 1.39 0.90 -2.32; O 2.27 1.06 1.71; O -0.53 -0.95 2.94; O -2.67 0.04 1.79; O 2.85 -1.35 1.31; Si -2.09 -1.26 2.54; O -2.29 -2.51 1.51; Ru 2.70 -1.46 -2.20; Ru -2.68 -1.44 -2.28; Si 2.80 -0.20 2.56; O 0.46 -3.55 1.60; Ru 0.03 3.21 -2.27; O 1.90 -0.74 3.78; Si -0.69 3.50 2.52; Ru 0.02 0.10 -4.40; Si 0.37 -0.94 4.29; Ru 1.38 -3.78 -2.25; Ru -1.34 -3.82 -2.31; Ru -4.04 2.36 -0.25; Ru 4.07 0.85 -2.23; Ru -4.04 0.87 -2.29; Ru 4.17 -2.31 -0.09; Ru 2.71 3.21 -2.25; Ru -2.70 3.25 -2.26; O -1.75 2.86 3.54; O -2.77 -1.70 3.94; Ru -1.34 -2.24 -4.42; Ru 1.39 -2.24 -4.41; Ru -2.70 0.10 -4.42; Ru 2.73 0.09 -4.41; O -4.80 1.37 1.44; Ru 1.37 2.45 -4.40; Ru -1.34 2.45 -4.42; O 4.28 0.16 3.08; O -0.05 0.26 5.29; Ru -5.35 0.14 -0.21; O 0.49 4.16 3.38; Ru 5.50 0.13 -0.22; O 0.22 -2.32 5.09; O 1.51 2.29 4.95; Si 1.71 3.78 4.36; Si -3.12 2.72 4.37; Ru 5.40 -1.47 -2.27; O -3.28 1.21 4.93; O 5.49 -2.36 1.53; Si 0.64 1.50 6.06; O -4.34 3.12 3.38; Ru 4.05 -2.23 -4.39; Ru -4.03 2.44 -4.40; Si -5.48 2.39 2.51; Ru 0.02 -1.46 -6.54; Ru -1.33 0.88 -6.54; Ru 1.37 0.89 -6.54; Si 5.20 0.25 4.40; Ru -5.40 0.09 -4.40; Ru 5.43 0.11 -4.40; Si -0.45 -3.21 6.26; Ru 6.74 -2.23 -0.27; O -0.49 2.45 6.73; Ru -2.69 -1.46 -6.53; Ru -6.78 2.48 -0.26; Ru 2.72 -1.46 -6.53; O -4.73 -0.95 5.44; Ru 0.02 3.22 -6.53; Si -3.97 0.33 6.10; O -0.96 -4.59 5.61; O 5.14 -1.20 5.09; O -6.39 1.52 3.51; O 3.64 -3.30 5.63; O 1.58 1.02 7.27; O 3.08 -1.05 6.77; O -1.77 -2.53 6.91; Ru -1.34 -3.81 -6.54; Ru 1.37 -3.80 -6.55; O -2.84 -0.15 7.16; Ru 4.07 0.88 -6.53; Ru -4.05 0.89 -6.55; Ru -2.69 3.23 -6.54; Si 4.29 -1.95 6.23; O 0.69 -3.48 7.39; Si 2.57 -0.06 7.94; Si -2.15 -1.38 7.97; Ru 6.77 -2.24 -4.40; Ru -6.74 2.44 -4.40; Ru 5.42 -1.46 -6.54; O -5.09 1.19 6.86; Ru 0.03 0.10 -8.66; Si -0.59 3.52 7.95; O -0.77 -0.92 8.63; Ru -1.33 -2.23 -8.68; Ru 1.37 -2.24 -8.69; Ru -2.69 0.10 -8.67; Ru 2.72 0.10 -8.69; Ru 1.37 2.45 -8.68; Ru -1.33 2.45 -8.69; O 1.81 -0.92 9.07; O 0.88 3.91 8.47; O 5.32 -2.25 7.43; O 3.80 0.74 8.59; Ru -6.74 0.89 -6.54; O -1.36 2.98 9.26; O -3.85 2.65 8.65; Si 0.36 -0.97 9.78; Ru 4.07 -2.24 -8.68; O -3.15 -1.89 9.13; Si -5.30 2.28 8.04; Ru -4.05 2.45 -8.70; Ru -5.40 0.11 -8.68; Ru 5.43 0.11 -8.67; Si 1.82 3.73 9.78; Si -2.82 2.78 9.88; O 0.08 0.31 10.72; Ru -1.33 0.87 -10.79; Ru 0.03 -1.46 -10.83; Ru 1.38 0.88 -10.81; O 1.72 2.34 10.57; Si 4.86 0.76 9.80; O 0.32 -2.28 10.78; O -6.15 1.68 9.25; Ru 6.78 -2.25 -8.68; Ru -2.68 -1.47 -10.82; Ru -6.74 2.44 -8.69; Ru 2.73 -1.47 -10.83; Ru 0.02 3.22 -10.83; O -2.54 1.56 10.95; Ru -1.35 -3.80 -10.80; Ru 1.37 -3.79 -10.85; Ru 4.07 0.90 -10.80; Ru -4.05 0.88 -10.81; O -4.65 -0.19 10.62; Ru -2.70 3.24 -10.83; O 3.36 -3.09 10.90; O 4.52 -0.41 10.92; O -1.21 -4.46 10.88; Ru 5.43 -1.46 -10.78; Ru 0.34 0.11 12.61; Ru 1.63 -2.26 12.48; Ru -6.74 0.88 -10.83; Ru -0.95 -2.25 12.56; Ru -2.36 0.10 12.60; Ru -1.04 2.38 12.59; Ru 1.73 2.38 12.55; Ru 3.12 0.07 12.57; Ru -3.68 2.38 12.56; Ru 4.43 -2.27 12.53; Ru -5.01 0.04 12.54; Ru 5.72 0.02 12.63; Ru -6.51 2.42 12.56; Ru 7.13 -2.28 12.57"}, "run_times": ["relaxations with the learned potential PET-MAD, which propose the guest's sites, 3 runs (96 to 159 atoms): 149 to 1,108 s each on 16 vCPUs (AMD EPYC, Intel Xeon).", "r²SCAN relaxation, 5 runs (96 to 159 atoms): 108 to 1,669 s each on 8 vCPUs (AMD EPYC, Intel Xeon).", "r²SCAN single point, with a search for lower electronic states, in the DFT code, 2 runs (96 atoms): 428 to 788 s each on 16 vCPUs (AMD EPYC, Intel Xeon).", "PBEsol stresses of the perfect crystal, for its lattice, in the DFT code (2 atoms): 13 s on 16 vCPUs (AMD EPYC).", "PBEsol single point, with a search for lower electronic states, in the DFT code, 2 runs (96 atoms): 361 to 1,358 s each on 8 vCPUs (AMD EPYC, Intel Xeon).", "RPBE stresses of the perfect crystal, for its lattice, in the DFT code (2 atoms): 13 s on 16 vCPUs (AMD EPYC).", "RPBE single point, with a search for lower electronic states, in the DFT code, 2 runs (96 atoms): 391 to 566 s each on 8 vCPUs (AMD EPYC, Intel Xeon).", "r²SCAN relaxation, 13 runs (159 atoms): 311 to 1,242 s each on 16 vCPUs (AMD EPYC, Intel Xeon, Intel Xeon 6975P-C, Intel Xeon Platinum 8259CL).", "r²SCAN single point, with a search for lower electronic states, in the DFT code, 2 runs (159 atoms): 54 to 86 s each on one H200.", "r²SCAN single point, with a search for lower electronic states, in the DFT code, 7 runs (159 atoms): 55 to 111 s each on one H100.", "PBEsol single point, with a search for lower electronic states, in the DFT code (159 atoms): 516 s on 16 vCPUs (Intel Xeon).", "PBEsol single point, with a search for lower electronic states, in the DFT code, 2 runs (159 atoms): 25 to 33 s each on one H200.", "RPBE single point, with a search for lower electronic states, in the DFT code (159 atoms): 410 s on 16 vCPUs (AMD EPYC).", "RPBE single point, with a search for lower electronic states, in the DFT code, 2 runs (159 atoms): 30 to 48 s each on one H100.", "r²SCAN relaxation (159 atoms): 20 s on one H200.", "r²SCAN relaxation, 3 runs (159 to 160 atoms): 22 to 24 s each on one H100.", "PBEsol single point, with a search for lower electronic states, in the DFT code (159 atoms): 38 s on one H100.", "RPBE single point, with a search for lower electronic states, in the DFT code (159 atoms): 42 s on one H200."]}